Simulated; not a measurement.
{"fragment": "CH2C(CH2)NH2", "formula": "C3H6N", "face": "β-Mo₂N(001)", "about": "Part of a network of reactions for the thermal atomic layer deposition of Mo2N on itself. The slab was cut from the crystal at rev-vdW-DF2's lattice (a = 4.244, c = 7.987 Å), and is 10.3 Å thick, with its lowest 67% of atoms held and Mo and N outermost. In rev-vdW-DF2 it had the lowest surface energy of 12 endings with the film's own formula, of 8 low-index faces that aren't polar, each in its smallest cell. In rev-vdW-DF2's tests of this slab with Cl, CO and an adatom, a finer k-mesh than the energies' moved an energy of adsorption by up to 0.03 eV (1.3%), a wider cell (where the site was the same) by 0.01 eV (0.4%), and more held layers by 0.01 eV (0.6%), where the percentages are of those energies' mean size. In rev-vdW-DF2 3.5% of the bulk crystal's phonon modes are imaginary, down to 125i cm⁻¹, so it may distort, though this slab didn't. By that functional's static energies this ending would take up more N wherever the film is stable, so a lone fragment here binds to a face that would probably be partly covered. Vibrations are taken on a rigid slab, so by the reduced mass the stretch of a bond to one of its N, other than H's, can be a quarter or more too low. The film is taken to be this form of the crystal, though it may grow in another, or be amorphous.", "method": "Plane-wave PAW DFT. rev-vdW-DF2 made the structures and vibrations, from starts that learned potentials proposed, and r²SCAN+rVV10, optB88-vdW and RPBE are single points on those structures. optB88-vdW is close kin to rev-vdW-DF2, so their agreement shows little, and RPBE has no dispersion, so it binds large fragments too weakly. A star marks what is adsorbed. Each fragment is alone in its cell on a clean face, where a film that grows is crowded and rough. Energies are electronic, with no zero-point energy unless they say so. The slab is Mo72N36, with its lowest 72 atoms held, in a cell of 1.08 nm² by 25 Å, with a dipole correction. Its k-mesh is 2×2 shifted for structures and 3×3 shifted for energies, which are extrapolated from a Gaussian smearing of 0.2 eV. Each energy had a search for lower electronic states. rev-vdW-DF2's also tested for a magnet, and the other methods have spin only where it found one. Free molecules and solids were relaxed in rev-vdW-DF2 too, in cells and meshes of their own, and each method has one cutoff for them and the slab. Atoms count as bonded within 1.22 times the sum of their covalent radii plus 0.1 Å, and hollows of different stacking aren't told apart. Wavenumbers are with the slab held still, so by the reduced mass the stretch of a bond to one of its atoms is too low, by up to about half where that atom is much the lighter.", "search": "The learned potential PET-MAD relaxed 112 starts, which were made by docking it at random sites. It then tried 64 changes to the lowest. Another learned potential relaxed 144 more starts. DFT relaxed 5 of the proposed structures.", "known_errors": ["Against 9 binding energies of H, O and small molecules on Ru, Rh and Ir, derived from measurements, the mean absolute error was 0.33 eV (29% of the mean size) in rev-vdW-DF2, 0.49 (43%) in r²SCAN+rVV10, 0.33 (29%) in optB88-vdW and 0.29 (25%) in RPBE. In rev-vdW-DF2, all of them were too strong. RPBE's error is mostly that of NH₃ and two alkanes, which it binds too weakly or not at all. In rev-vdW-DF2, 7 differences between them of over 0.2 eV (0.61 on average) were 25% off, and 100% had the right sign. So rev-vdW-DF2 missed our pass mark (0.2 eV and 25%, with differences under 50% off and 85% right in sign). Trends between faces are barely tested. No measured case had a halogen, a precursor or a large ligand, or was on Mo or a compound.", "A random 75 early fragments were searched again, about three times as hard and from another seed. In rev-vdW-DF2 that found a state over 0.1 eV lower (3% of a mean formation energy) in 6 of them, by at most 0.8 eV. The larger ones among them had had about 50 to 65 starts on PET-MAD, where later ones have 112."], "first_starts_that_became_something_else_on_PET-MAD": {"CH2C(CH)NH2* + H*": 3, "cyclo[C(NH2)CH2CH2]*": 1}, "formation_energy_eV": {"reaction": "3 CH4(g) + NH3(g) → CH2C(CH2)NH2* + 4.5 H2(g)", "rev-vdW-DF2": 1.1, "r²SCAN+rVV10": 1.34, "optB88-vdW": 1.14, "RPBE": 3.01, "range": "1.91 eV, 116% of their mean size (0.24 eV without RPBE)", "signs": "agree"}, "in_rev-vdW-DF2": {"bonded": "C to 1 Mo (×2); C to 2 Mo; N to 1 Mo", "bonds_to_the_slab_Å": {"C1–Mo(s)": [2.28], "C4–Mo(s)": [2.45], "C5–Mo(s)": [2.36, 2.39], "N8–Mo(s)": [2.21]}, "own_bonds_Å": {"C1–C4": 1.42, "C4–C5": 1.47, "C4–N8": 1.45}, "bader_charge_e": -0.62, "bader_charges_e": {"C1": -0.22, "C4": 0.18, "C5": -0.34, "N8": -1.05}, "work_function_eV": {"clean": 4.15, "with_it": 3.51}, "d_band_centre_of_the_bonded_atoms_when_clean_eV": -0.3, "largest_move_of_a_slab_atom_Å": 0.13, "wavenumbers_cm-1": "139 173 189 257 266 353 378 453 468 524 608 667 786 798 925 961 988 1025 1067 1248 1319 1379 1437 1556 2673 2770 3018 3102 3332 3425", "poses_and_their_eV_above_it_on_the_structures_mesh": [["C to 1 Mo (×2); C to 2 Mo; N to 1 Mo", 0.0], ["C to 1 Mo (×2); C to 2 Mo; N to 1 Mo", 0.02], ["C to 1 Mo (×3); N to 1 Mo", 0.05], ["C to 1 Mo (×3); N to 1 Mo", 0.11], ["C to 1 Mo (×2); N to 1 Mo", 0.15]], "structure_Å": "C1 0.00 0.00 2.09; H2 0.98 0.11 2.57; H3 -0.59 -0.85 2.44; C4 -0.71 1.19 1.75; C5 -2.15 1.29 1.51; H6 -2.70 0.36 1.84; H7 -2.66 2.10 2.09; N8 -0.04 2.46 1.85; H9 0.87 2.40 2.32; H10 -0.62 3.19 2.29; Mo(s) 0.07 -0.12 -0.18; Mo(s) -2.84 -0.10 -0.31; Mo(s) -2.83 2.73 -0.23; Mo(s) 0.12 2.81 -0.33"}, "doubts": ["Some of these results are doubtful; see the notes after them."], "notes_on_the_results": {"doubts": ["It had the program's warning on its electronic state: density in vacuum."]}, "run_times": ["a search for a fragment's poses with the learned potential PET-MAD (118 atoms): 513 s on 16 vCPUs (AMD EPYC).", "relaxations with a learned potential, and not DFT (118 atoms): 21 s on one shared H100.", "rev-vdW-DF2 relaxation of a slab, 6 runs (108 to 118 atoms): 56 to 346 s each on 16 vCPUs (AMD EPYC, Intel Xeon).", "rev-vdW-DF2 single point on a slab, with a search for lower electronic states, 3 runs (108 to 118 atoms): 35 to 473 s each on 16 vCPUs (AMD EPYC, Intel Xeon).", "r²SCAN+rVV10 single point on a slab, with a search for lower electronic states, 2 runs (108 to 118 atoms): 232 to 332 s each on 16 vCPUs (AMD EPYC, Intel Xeon).", "optB88-vdW single point on a slab, with a search for lower electronic states, 2 runs (108 to 118 atoms): 104 to 247 s each on 16 vCPUs (Intel Xeon).", "RPBE single point on a slab, with a search for lower electronic states, 2 runs (108 to 118 atoms): 48 to 180 s each on 16 vCPUs (AMD EPYC, Intel Xeon).", "rev-vdW-DF2 force constants of an adsorbate by finite differences in the DFT code, 2 runs (118 atoms): 896 to 1,822 s each on 16 vCPUs (AMD EPYC, Intel Xeon)."]}